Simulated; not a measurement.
{"formula": "Al2Te3", "space_group": "P2_1/c", "property": "large polarons", "method": {"name": "r²SCAN+rVV10, by Fröhlich's model and Feynman's solution of it, from the band masses, the Born charges and the vibrations at Γ, with the response to a field in r²SCAN", "program": "dft", "known_error": "In our tests on six simple semiconductors and halides, the electrons' coupling lay within 20% of the value that follows from measurements in five (listed by Devreese, arXiv:cond-mat/0004497) and was half of it in CuCl (whose measured phonon we took from memory), and holes, edges of d or f bands and compounds of Pb, Bi or Po weren't tested."}, "notes": ["Spin–orbit coupling is left out. Where an edge is made of the levels of Te, other than s levels, it can change that carrier's mass severalfold, and the other values change with the mass.", "Masses are in electron masses, at the polar phonons' energy from each band edge, and α is the Fröhlich coupling. The model leaves out short-range forces, which can trap a carrier whatever its α.", "Here k is in the reciprocal vectors of the cell that is given.", "The remaining notes are on the crystal's structure and ground state.", "The gap in r²SCAN+rVV10 is typically 20 to 30% too narrow, by our tests.", "With spin–orbit coupling a gap in r²SCAN+rVV10 is usually too narrow, so it needn't be nearer the real one than the gap without."], "caution": "Some of these results are doubtful; see the notes after them.", "values": {"electron_frohlich_coupling": null, "electron_polaron_binding_meV": null, "electron_polaron_mass_m_e": null, "hole_frohlich_coupling": 0.97, "hole_polaron_binding_meV": 31, "hole_polaron_mass_m_e": 1.8, "mean_longitudinal_polar_phonon_meV": 30}, "structure": {"cell": {"a": 7.205, "b": 12.895, "c": 14.312, "beta": 89.93}, "sites": [["Al", "4e", 0.0695, 0.0698, 0.316], ["Al", "4e", 0.0811, 0.7487, 0.8108], ["Al", "4e", 0.4206, 0.0907, 0.6959], ["Al", "4e", 0.4299, 0.0926, 0.1762], ["Te", "4e", 0.0737, 0.076, 0.129], ["Te", "4e", 0.0805, 0.7415, 0.1329], ["Te", "4e", 0.0942, 0.0926, 0.6061], ["Te", "4e", 0.4101, 0.7419, 0.8973], ["Te", "4e", 0.4162, 0.0784, 0.874], ["Te", "4e", 0.4257, 0.0854, 0.363]], "relaxed_in": "r²SCAN+rVV10", "starting_structure": "a calculated one from the Materials Project"}, "ground_state": {"method": "r²SCAN+rVV10", "program": "dft", "energy_above_hull_meV_per_atom": 0, "magnetic_order": "none"}, "notes_on_the_results": {"notes": ["ε∞ is 6.30 and ε₀ is 7.99, and 1/ε∞ − 1/ε₀, as a mean over directions, is 0.0323. The longitudinal polar modes that screen most lie between 8 and 47 meV. One mean stands for them only roughly.", "Electrons, at a point near k = (0.33, 0, 0.22): the conductivity mass is 0.72, and α uses ⟨√m⟩² = 0.64. Summed over the polar modes, α is 0.56, and with a mean phonon of 31 meV the length √(ħ/2mω) is 14.0 Å. The polaron is bound by 17.2 meV, and its mass is 0.80. With the band's anisotropy, the coupling adds to the polaron's mass, to first order, as α = 0.62 would in a round band. The conductivity mass and the polaron's mass are unsure, since they depend on how the band is interpolated and averaged between the calculated directions. None of these numbers for the electrons counts as a value, since in r²SCAN+rVV10 another valley at a point near k = (0.5, 0.46, 0), or a flat stretch of the band, lies within 0.05 eV of their edge, and the model leaves that out.", "Holes, at Γ: the conductivity mass is 1.3, and α uses ⟨√m⟩² = 2.2. Summed over the polar modes, α is 0.97, and with a mean phonon of 32 meV the length √(ħ/2mω) is 7.4 Å. The polaron is bound by 31.1 meV, and its mass is 1.8. With the band's anisotropy, the coupling adds to the polaron's mass, to first order, as α = 1.89 would in a round band. By direction and band, the masses run from about 0.36 to 8.9 or more, so one mass stands for them only roughly.", "Each band within 0.12 eV of an edge is calculated out to 0.4 Å⁻¹ from it, and interpolated smoothly between the calculated directions. The conductivity mass is from the carriers' mean squared speed in those bands, by Boltzmann's weights. Their kT is set to two fifths of the phonons' energy, so that a parabolic band's current would be carried at that energy.", "For the coupling and the range of masses, a band is taken as a parabola in each direction, which understates α and the polaron's mass where it flattens further out. Where it doesn't reach the phonons' energy, the parabola is fitted where it comes nearest to that, and is rough. In the coupling, a split-off band counts by its Boltzmann factor at 300 K, or is left out if it's over 0.04 eV away and flat in some direction. A polaron's mass is the conductivity mass times the factor that Feynman's whole solution gives for the ellipsoid that best fits its band.", "The lowest vibration at Γ, at 17 cm⁻¹, is too near zero to tell whether the crystal would distort.", "The remaining notes are on the crystal's structure and ground state.", "The ground state's band edges weren't searched for again with spin–orbit coupling, so its gap with that may be too wide."]}, "run_times": {"this_property": ["r²SCAN+rVV10 finite-difference Γ-point phonons with their ground state (40 atoms, 16 k-points): 16 min on 16 vCPUs (AMD EPYC).", "r²SCAN DFPT permittivity and Born charges with their ground state (40 atoms, 16 k-points, further k-points of its own for the field's response): 3.7 min on 16 vCPUs (AMD EPYC).", "r²SCAN+rVV10 single point with band energies, 5 runs (40 atoms, 8 k-points): from 9 s (bands at 1 k-point) to 4.2 min (bands at 197 k-points) on 16 vCPUs (Intel Xeon), summing to 6.7 min.", "r²SCAN+rVV10 single point with band energies (40 atoms, 8 k-points, bands at 169 k-points): 3.7 min on 16 vCPUs (Intel Xeon).", "Together these used 8.0 vCPU-hours."]}}